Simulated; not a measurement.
{"material": "amorphous Ta₀.₈Sn₀.₂O₂.₄ on monolayer WSe₂", "family": "amorphous insulators on monolayer channels", "design": {"channel": "WSe2", "host": "Ta", "guest": "Sn", "share": 0.2, "nitrogen": 0}, "what": "one cell of amorphous Ta₀.₈Sn₀.₂O₂.₄", "formula": "Sn6Ta24O72", "method": "Quenched from the melt with the learned potential PET-MAD, which also gave the vibrations, and relaxed with its cell in r²SCAN (our DFT code). The gap with vibrations is from one snapshot, so its difference from the gap at rest is noisy. A gap is at Γ. It passes over one filled level for every 20 anions, and up to as many empty ones that are spread over fewer than ten atoms. The optical permittivity is from r²SCAN in VASP.", "check_against_measurements": {"summary": "This method failed its check, against 20 barriers for holes by photoemission on MoS₂ and WS₂ of one or more layers. A change of insulator was 1.31 eV off (root mean square), where 0.5 was allowed and predicting no change gives 1.28. The values were 1.0 eV off, and the worst, one each of TiO₂ and ZnO, 2.5 eV. Three changes of channel on silica were 0.95 eV off, against 0.57. Six conduction edges by internal photoemission were from 0.4 eV too low to 1.4 eV too high. These figures are from before hydrogen was tethered to the anions in the melt. The channel's gap, which the barrier for electrons subtracts, is unchecked, as are the density, the permittivity and the bonds.", "properties": {}}, "caveats": ["By our own rule, a cell is partly crystallised if its cations' strongest Bragg peak is over half a perfect crystal's. Glassy ones have 0.15 to 0.4 of it, and some lie between.", "The hybrid's gaps of these glasses can miss those of real films by about 2 eV either way. Silica's is 9.9 eV against a measured 8.9 (Afanas'ev and Stesmans, 2000)."], "quench_ps": 14.7, "partly_crystallised": false, "density_g_cm3": 7.01, "optical_permittivity_zz": 3.969, "gap_ev": {"r2scan": 4.005, "hse06": 4.919, "dielectric_dependent_pbe0": 5.706, "dielectric_dependent_pbe0_with_vibrations": 5.539}, "cations": {"Sn": {"anions_around": 5.5, "median_bond_angstrom": 2.031}, "Ta": {"anions_around": 5.542, "median_bond_angstrom": 1.948}}, "largest_force_left_ev_angstrom": 0.044, "structure_from_learned_potential": {"lattice_angstrom": [[11.434, 0.0, 0.0], [0.0, 11.434, 0.0], [0.0, 0.0, 11.434]], "sites_fractional": [["Sn", 0.6882, 0.6952, 0.5833], ["Ta", 0.15, 0.6533, 0.9646], ["O", 0.2326, 0.325, 0.6291], ["O", 0.8661, 0.2909, 0.319], ["Ta", 0.1172, 0.1167, 0.392], ["O", 0.243, 0.2145, 0.3842], ["O", 0.5222, 0.5112, 0.8331], ["Ta", 0.9629, 0.7399, 0.4415], ["O", 0.418, 0.8373, 0.4861], ["O", 0.8445, 0.8355, 0.8291], ["Sn", 0.313, 0.3592, 0.316], ["O", 0.9065, 0.8854, 0.4092], ["O", 0.2109, 0.0877, 0.7697], ["O", 0.3605, 0.5683, 0.6671], ["Ta", 0.5741, 0.4142, 0.4728], ["Ta", 0.9944, 0.4524, 0.7113], ["O", 0.6321, 0.7799, 0.2142], ["O", 0.5103, 0.9767, 0.7882], ["O", 0.3135, 0.0641, 0.1352], ["O", 0.5466, 0.3581, 0.6395], ["Ta", 0.5174, 0.3545, 0.7955], ["O", 0.9743, 0.679, 0.0273], ["O", 0.6354, 0.2492, 0.8432], ["O", 0.2751, 0.9263, 0.6205], ["O", 0.0596, 0.6612, 0.3149], ["O", 0.4441, 0.281, 0.2111], ["O", 0.4581, 0.3517, 0.0063], ["O", 0.7361, 0.3795, 0.4923], ["Sn", 0.257, 0.4931, 0.5495], ["O", 0.2141, 0.7167, 0.1046], ["Ta", 0.2173, 0.2488, 0.7712], ["Ta", 0.9507, 0.6153, 0.1793], ["O", 0.2477, 0.929, 0.9476], ["Ta", 0.543, 0.4224, 0.145], ["Ta", 0.8692, 0.283, 0.4807], ["O", 0.5238, 0.7302, 0.9048], ["O", 0.9633, 0.3968, 0.554], ["O", 0.5634, 0.233, 0.4264], ["O", 0.3448, 0.8059, 0.7672], ["Ta", 0.806, 0.2457, 0.8265], ["Ta", 0.2568, 0.8252, 0.4556], ["O", 0.8294, 0.3719, 0.7305], ["O", 0.2732, 0.651, 0.4391], ["O", 0.8643, 0.668, 0.5485], ["Ta", 0.569, 0.7448, 0.0674], ["O", 0.9187, 0.1479, 0.7532], ["O", 0.1036, 0.7773, 0.5182], ["O", 0.3819, 0.2673, 0.7959], ["O", 0.397, 0.4125, 0.462], ["O", 0.6264, 0.9078, 0.0083], ["Ta", 0.2011, 0.9109, 0.7819], ["O", 0.049, 0.9299, 0.7275], ["Ta", 0.8468, 0.2936, 0.146], ["Ta", 0.6327, 0.0966, 0.4662], ["O", 0.5426, 0.578, 0.0969], ["O", 0.8551, 0.8954, 0.1751], ["Ta", 0.8193, 0.6816, 0.8686], ["O", 0.1083, 0.9195, 0.15], ["O", 0.7517, 0.0667, 0.8674], ["Ta", 0.9623, 0.0059, 0.1358], ["O", 0.6815, 0.8279, 0.4774], ["O", 0.852, 0.302, 0.9664], ["O", 0.1157, 0.538, 0.647], ["O", 0.0662, 0.3268, 0.7914], ["O", 0.2425, 0.3087, 0.1617], ["O", 0.5971, 0.5678, 0.5159], ["O", 0.771, 0.1523, 0.536], ["Sn", 0.9155, 0.9903, 0.8199], ["O", 0.8371, 0.1321, 0.1377], ["Ta", 0.2289, 0.6223, 0.2707], ["O", 0.1863, 0.4669, 0.38], ["O", 0.5296, 0.0224, 0.571], ["O", 0.5718, 0.4444, 0.3071], ["O", 0.9324, 0.569, 0.813], ["O", 0.0348, 0.1053, 0.2559], ["O", 0.7306, 0.6791, 0.0027], ["O", 0.232, 0.2584, 0.9557], ["O", 0.1189, 0.4943, 0.9266], ["O", 0.1865, 0.9723, 0.4109], ["O", 0.111, 0.5324, 0.1559], ["Ta", 0.4251, 0.6502, 0.799], ["Sn", 0.7481, 0.8545, 0.3153], ["Sn", 0.1306, 0.3793, 0.0516], ["O", 0.4885, 0.1228, 0.9986], ["O", 0.4202, 0.8243, 0.101], ["O", 0.8752, 0.4794, 0.1613], ["O", 0.6756, 0.0173, 0.3325], ["O", 0.2693, 0.7993, 0.2883], ["O", 0.684, 0.3493, 0.1174], ["O", 0.9828, 0.0176, 0.9748], ["Ta", 0.5947, 0.0291, 0.9142], ["Ta", 0.3657, 0.217, 0.0691], ["O", 0.3481, 0.5195, 0.225], ["O", 0.534, 0.7534, 0.6693], ["Ta", 0.4478, 0.8915, 0.6435], ["O", 0.7191, 0.6464, 0.7484], ["Ta", 0.2716, 0.903, 0.1083], ["O", 0.1287, 0.7627, 0.849], ["O", 0.3065, 0.6212, 0.9082], ["O", 0.0079, 0.2912, 0.1209], ["O", 0.8525, 0.6917, 0.296], ["O", 0.0057, 0.1708, 0.496]]}, "structure_after_r2scan": {"lattice_angstrom": [[11.676, 0.168, 0.084], [0.168, 11.369, 0.128], [0.084, 0.128, 11.081]], "sites_fractional": [["Sn", 0.6935, 0.6867, 0.5915], ["Ta", 0.1617, 0.6501, 0.9614], ["O", 0.2242, 0.3273, 0.6222], ["O", 0.862, 0.2888, 0.3158], ["Ta", 0.1109, 0.1208, 0.3944], ["O", 0.2381, 0.2113, 0.3947], ["O", 0.5311, 0.5092, 0.8361], ["Ta", 0.9673, 0.7304, 0.4525], ["O", 0.4141, 0.8322, 0.4776], ["O", 0.8635, 0.8228, 0.819], ["Sn", 0.3127, 0.3538, 0.3244], ["O", 0.9081, 0.8773, 0.4256], ["O", 0.2169, 0.0894, 0.769], ["O", 0.3586, 0.5659, 0.6771], ["Ta", 0.5703, 0.4171, 0.4787], ["Ta", 0.9895, 0.4512, 0.6988], ["O", 0.6367, 0.7921, 0.221], ["O", 0.5064, 0.9765, 0.7828], ["O", 0.3114, 0.0627, 0.144], ["O", 0.5515, 0.3563, 0.6478], ["Ta", 0.5118, 0.3504, 0.8099], ["O", 0.9755, 0.6769, 0.0192], ["O", 0.6254, 0.2267, 0.8413], ["O", 0.2776, 0.9318, 0.6126], ["O", 0.0614, 0.6608, 0.3155], ["O", 0.4384, 0.277, 0.2139], ["O", 0.4552, 0.3523, 0.003], ["O", 0.7311, 0.3898, 0.4762], ["Sn", 0.2572, 0.4973, 0.5562], ["O", 0.2109, 0.7168, 0.1081], ["Ta", 0.2135, 0.251, 0.7707], ["Ta", 0.9521, 0.6153, 0.179], ["O", 0.2463, 0.9256, 0.9504], ["Ta", 0.5348, 0.4301, 0.1436], ["Ta", 0.8654, 0.2941, 0.4866], ["O", 0.5281, 0.7331, 0.907], ["O", 0.9675, 0.4109, 0.528], ["O", 0.5678, 0.2378, 0.4271], ["O", 0.3481, 0.8061, 0.7629], ["Ta", 0.7981, 0.2337, 0.8055], ["Ta", 0.2509, 0.8267, 0.4602], ["O", 0.8354, 0.3518, 0.6915], ["O", 0.2749, 0.6507, 0.4419], ["O", 0.8684, 0.6529, 0.561], ["Ta", 0.5718, 0.7573, 0.0725], ["O", 0.9321, 0.1469, 0.7656], ["O", 0.1054, 0.7706, 0.5273], ["O", 0.3724, 0.2842, 0.7892], ["O", 0.3949, 0.4098, 0.4701], ["O", 0.6257, 0.9167, 0.0028], ["Ta", 0.2046, 0.9121, 0.7805], ["O", 0.0582, 0.9361, 0.7201], ["Ta", 0.8403, 0.2991, 0.1389], ["Ta", 0.6414, 0.1033, 0.4739], ["O", 0.5456, 0.5867, 0.0999], ["O", 0.8651, 0.8981, 0.1836], ["Ta", 0.8281, 0.6767, 0.8803], ["O", 0.1108, 0.926, 0.1578], ["O", 0.7514, 0.0539, 0.8347], ["Ta", 0.9645, 0.0112, 0.1376], ["O", 0.6854, 0.8247, 0.4865], ["O", 0.8223, 0.2991, 0.9485], ["O", 0.1095, 0.5421, 0.6451], ["O", 0.0624, 0.3286, 0.7885], ["O", 0.2363, 0.3071, 0.1694], ["O", 0.5944, 0.5699, 0.5247], ["O", 0.7652, 0.1637, 0.5593], ["Sn", 0.9186, 0.982, 0.8133], ["O", 0.8385, 0.1357, 0.1335], ["Ta", 0.2292, 0.621, 0.2708], ["O", 0.19, 0.4701, 0.382], ["O", 0.5309, 0.0193, 0.5616], ["O", 0.5544, 0.4499, 0.3086], ["O", 0.922, 0.5449, 0.8201], ["O", 0.0381, 0.1201, 0.2496], ["O", 0.7367, 0.6885, 0.0154], ["O", 0.232, 0.2551, 0.9586], ["O", 0.1376, 0.4931, 0.9187], ["O", 0.169, 0.9684, 0.4103], ["O", 0.1097, 0.531, 0.153], ["Ta", 0.4354, 0.6513, 0.8014], ["Sn", 0.7557, 0.8554, 0.3225], ["Sn", 0.1294, 0.3782, 0.0525], ["O", 0.4765, 0.1209, 0.9899], ["O", 0.4218, 0.8259, 0.1079], ["O", 0.8773, 0.4814, 0.16], ["O", 0.697, 0.0247, 0.3409], ["O", 0.2675, 0.8007, 0.2878], ["O", 0.6785, 0.3579, 0.1216], ["O", 0.9834, 0.0048, 0.9724], ["Ta", 0.5921, 0.0378, 0.8989], ["Ta", 0.3625, 0.2126, 0.0739], ["O", 0.3458, 0.5158, 0.218], ["O", 0.5347, 0.7495, 0.6691], ["Ta", 0.4486, 0.8888, 0.6326], ["O", 0.7216, 0.6482, 0.763], ["Ta", 0.2701, 0.9024, 0.1176], ["O", 0.1365, 0.7594, 0.84], ["O", 0.3182, 0.6253, 0.9187], ["O", 0.9948, 0.2941, 0.0872], ["O", 0.8573, 0.6906, 0.3039], ["O", 0.9963, 0.1732, 0.4992]]}, "run_times": ["r²SCAN and HSE06 on the channel in our DFT code, 2 runs (3 to 12 atoms): 24 to 45 s each on 16 vCPUs (AMD EPYC, Intel Xeon).", "melt, quench and vibrations of the glass with PET-MAD, 6 runs (102 atoms): 1,442 to 3,278 s each on 4 vCPUs (AMD EPYC, Intel Xeon).", "r²SCAN relaxation of the glass in our DFT code, 6 runs (102 atoms): 139 to 567 s each on 16 vCPUs (AMD EPYC).", "levels of the glass in our DFT code, once with HSE06 and twice with dielectric-dependent PBE0, 6 runs (102 atoms): 255 to 603 s each on 16 vCPUs (AMD EPYC).", "melt and quench of the film with PET-MAD, 16 runs (131 atoms): 1,231 to 3,398 s each on 4 vCPUs (AMD EPYC, Intel Xeon).", "relaxation of the sheet on the film with PET-MAD and D3, 16 runs (167 atoms): 422 to 732 s each on 4 vCPUs (AMD EPYC).", "r²SCAN+rVV10 relaxation of the stack in our DFT code, 16 runs (167 atoms): 86 to 180 s each on 16 vCPUs (AMD EPYC, Intel Xeon)."]}